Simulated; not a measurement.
{"formula": "CsSrFeF6", "space_group": "Imma", "property": "band gap", "method": {"name": "HSE06, without phonons or spin–orbit coupling", "program": "dft", "known_error": "In our tests on 44 magnetic insulators of 3d metals, HSE06 missed the measured gap, mostly an edge of absorption, by 0.7 eV on average, and was usually too wide."}, "notes": ["Excitations within a partly filled d shell can absorb light far below this gap.", "Coordinates of k are in the reciprocal axes of the conventional cell.", "The remaining notes are on the crystal's structure and ground state.", "r²SCAN+U can choose the wrong magnetic order, or give one to a crystal that really has none."], "structure": {"cell": {"a": 7.631, "b": 8.113, "c": 10.364}, "sites": [["Cs", "4e", 0, 0.25, 0.5992], ["Sr", "4a", 0, 0, 0], ["Fe", "4c", 0.25, 0.25, 0.25], ["F", "4e", 0, 0.25, 0.1993], ["F", "4e", 0, 0.25, 0.8857], ["F", "16j", 0.2256, 0.0828, 0.3796]], "relaxed_in": "r²SCAN+U (U = 2.5 eV on Fe)", "starting_structure": "a calculated one from the Alexandria database"}, "values": {"band_gap_eV": 4.87, "gap_type": "direct", "valence_top_at": "zone-boundary point k = (0.5, 0, 0.5)", "conduction_bottom_at": "zone-boundary point k = (0.5, 0, 0.5)", "least_direct_gap_eV": 4.87, "sizes_of_the_largest_moments_within_atomic_spheres_μB": {"Fe": 4.1, "F": 0.1}}, "ground_state": {"method": "r²SCAN+U", "program": "dft", "energy_above_hull_meV_per_atom": 29, "band_gap_eV": 3.53, "magnetic_order": "antiferromagnetic"}, "run_times": {"this_property": ["HSE06 single point with band energies (18 atoms, 16 k-points, bands at 3 k-points, spin-polarised): 39 s on 16 vCPUs (Intel Xeon)."]}}